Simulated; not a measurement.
{"formula": "BaSrAuGeSi2", "space_group": "Fmmm", "property": "electric field gradients and quadrupole couplings", "method": {"name": "r²SCAN", "program": "dft", "known_error": "These runs use's own PAW data, which differ from the ground state's."}, "notes": ["The gradients are for atoms at rest. Vzz is the tensor's principal value of largest size. A coupling is the size of eQVzz/h, for the isotope's tabulated quadrupole moment Q (Stone, IAEA, INDC(NDS)-0833, 2021).", "Spin–orbit coupling is left out, which can move the gradients at and beside Au. In our tests it moved some heavy elements' by next to nothing, and Bi's in Bi₂Se₃ by over half."], "caution": "Some of these results are doubtful; see the notes after them.", "structure": {"cell": {"a": 8.54, "b": 9.741, "c": 14.719}, "sites": [["Ba", "8h", 0, 0.2459, 0], ["Sr", "8f", 0.25, 0.25, 0.25], ["Au", "8i", 0, 0, 0.3367], ["Ge", "8i", 0, 0, 0.1639], ["Si", "16n", 0.2489, 0, 0.0814]], "relaxed_in": "r²SCAN", "starting_structure": "a calculated one from the Open Quantum Materials Database"}, "values": {"sites": {"Ba": {"Vzz_1e21_V_per_m2": -3.59, "asymmetry": 0.44, "isotope": "137Ba", "quadrupole_coupling_size_MHz": 20.5, "highest_NQR_line_MHz": 10.6}, "Sr": {"Vzz_1e21_V_per_m2": -1.8, "asymmetry": 0.12, "isotope": "87Sr", "quadrupole_coupling_size_MHz": 13.3, "highest_NQR_line_MHz": 2.21}, "Au": {"Vzz_1e21_V_per_m2": 39.1, "asymmetry": 0.24, "Vzz_axis": "along b", "isotope": "197Au", "quadrupole_coupling_size_MHz": 518, "highest_NQR_line_MHz": 261}, "Ge": {"Vzz_1e21_V_per_m2": 4.71, "asymmetry": 0.24, "isotope": "73Ge", "quadrupole_coupling_size_MHz": 22.3, "highest_NQR_line_MHz": 3.7}, "Si": {"Vzz_1e21_V_per_m2": 2.25, "asymmetry": 0.25}}}, "ground_state": {"method": "r²SCAN", "program": "dft", "energy_above_hull_meV_per_atom": 17, "magnetic_order": "none"}, "notes_on_the_results": {"notes": ["By Löwdin's projections in the DFT code, Au's d orbitals hold 9.59 electrons, and dxy + dx²−y² − (dxz + dyz)/2 − dz² is −0.06, with z along the axis of Vzz. These counts move charge from anions to cations, so they compare only between sites with like neighbours, and to about 0.03 electron. A positive imbalance makes Vzz more positive, but uneven p orbitals, which aren't counted, often outweigh it.", "The gradient at Au is less sure than the known error says. Those of linear gold(I) were 11 to 38% too small, and those of square-planar gold(III) up to 1.9 mm/s off, most of all where the measured one is near zero.", "At Ba, Sr, Ge and Si, a coarser mesh of k-points may change the gradient by up to a quarter, or by 0.04 × 10²¹ V/m² where it is small."]}, "run_times": {"this_property": ["r²SCAN single point with electric field gradients (12 atoms, 720 k-points): 70 s on 4 vCPUs (Intel Xeon).", "r²SCAN single point with electric field gradients on a coarser k-mesh as a check (12 atoms, 288 k-points): 22 s on 4 vCPUs (Intel Xeon).", "r²SCAN single point (12 atoms, 288 k-points): 14 s on 16 vCPUs (AMD EPYC).", "Together these used 9.9 vCPU-minutes."]}}